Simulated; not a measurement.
{"formula": "Zr2Fe2Co2GaAl", "space_group": "P-4m2", "property": "magnetic ordering temperature, exchange couplings and magnons", "method": {"name": "r²SCAN linear response, with a classical Monte Carlo", "program": "The DFT code and UppASD 6.0.2"}, "notes": ["The spins are turned slightly, with all the electrons free to relax, and the energy is mapped on E = −Σ J e·e over pairs of unit vectors, so a positive J favours parallel spins.", "The Curie–Weiss temperature is much rougher than an ordering temperature, and can have the wrong sign where couplings compete.", "A coupling's neighbours are the number of such pairs that an atom of its first site has, on average.", "The remaining notes are on the crystal's structure and ground state.", "r²SCAN puts the magnetic metals Cr, Fe and Co too low in energy beside many of their compounds, so one that has been made can seem unstable, most of all where that element is among its competing phases.", "r²SCAN can give a metal moments that are too large, or that the real one lacks, and can choose the wrong order."], "caution": "Some of these results are doubtful; see the notes after them.", "structure": {"cell": {"a": 4.373, "c": 5.97}, "sites": [["Zr", "1a", 0, 0, 0], ["Zr", "1c", 0.5, 0.5, 0.5], ["Fe", "2g", 0, 0.5, 0.2529], ["Co", "2g", 0, 0.5, 0.7451], ["Ga", "1b", 0.5, 0.5, 0], ["Al", "1d", 0, 0, 0.5]], "relaxed_in": "r²SCAN", "starting_structure": "a calculated one from the Open Quantum Materials Database"}, "values": {"neel_temperature_K": 774, "mean_field_temperature_K": 925, "curie_weiss_temperature_K": -385, "model_keeps_the_order": true, "magnon_bandwidth_meV": 593, "fastest_magnon_speed_km_per_s": 100, "mean_spins_with_what_they_induce_μB": {"Fe": 1.91, "Co": 0.81}, "chief_couplings": [{"pair": "Fe–Co", "distance_Å": 2.94, "neighbours": 1, "spins": "opposed", "J_meV": -6.5}, {"pair": "Fe–Co", "distance_Å": 3.03, "neighbours": 1, "spins": "opposed", "J_meV": 2.2}, {"pair": "Fe–Co", "distance_Å": 3.09, "neighbours": 4, "spins": "parallel", "J_meV": 23.7}, {"pair": "Fe–Co", "distance_Å": 5.32, "neighbours": 2, "spins": "opposed", "J_meV": -8.2}, {"pair": "Fe–Co", "distance_Å": 5.32, "neighbours": 2, "spins": "opposed", "J_meV": -1.9}, {"pair": "Co–Co", "distance_Å": 4.26, "neighbours": 4, "spins": "opposed", "J_meV": -10.2}, {"pair": "Co–Co", "distance_Å": 4.34, "neighbours": 4, "spins": "opposed", "J_meV": -8.6}, {"pair": "Fe–Fe", "distance_Å": 4.27, "neighbours": 4, "spins": "opposed", "J_meV": -15.6}, {"pair": "Fe–Fe", "distance_Å": 4.32, "neighbours": 4, "spins": "opposed", "J_meV": -22.6}, {"pair": "Fe–Fe", "distance_Å": 4.37, "neighbours": 2, "spins": "parallel", "J_meV": -14.0}, {"pair": "Fe–Fe", "distance_Å": 4.37, "neighbours": 2, "spins": "parallel", "J_meV": 3.4}]}, "ground_state": {"method": "r²SCAN", "program": "dft", "energy_above_hull_meV_per_atom": 157, "magnetic_order": "antiferromagnetic"}, "notes_on_the_results": {"notes": ["The state that began with all its spins parallel has lost its moments, and lies 48 meV per spin above this order in r²SCAN, which is far less than parallel spins do in the model. So its spins don't follow the model, and none of these values can be relied on.", "In this calculation it is a metal.", "All of one atom's couplings add up to: Fe +274, Co +191 meV. In such a sum each counts as positive where it favours this order. The model fades them out between 12 and 24 Å, and each sum is of the faded ones, though the chief couplings are given whole. In the model, parallel spins lie 143 meV per spin above this order, with the structure held.", "In the model this order is stable against every small turn, so no spiral, canting or other order lies lower.", "Pairs with the small moments of Co carry 66% of the couplings. Such moments change their size as they turn, which the model leaves out, so the temperatures are rough.", "The magnons are from linear spin-wave theory without anisotropy. The higher magnons would be broadened by the electrons' spin flips.", "The response is on a k-mesh of 864 points, with a smearing of 0.1 eV.", "A metal's distant couplings converge slowly. In our test on 142 metals of up to 16 atoms, by the force theorem, a k-mesh 1.5 times as fine, with the couplings faded out by 36 Å, changed the mean-field temperature by a median 1%. It changed those stiffnesses and magnon speeds that we would give as values by a median 3%, and one in ten by over 14%, and it reversed the order's stability against small turns in 9 of the metals."]}, "run_times": {"this_property": ["r²SCAN single point (8 atoms, 150 k-points, spin-polarised, light settings): 13 s on 4 vCPUs (Intel Xeon).", "r²SCAN single point with exchange couplings (8 atoms, 864 k-points, spin-polarised): 27 min on 8 vCPUs (Intel Xeon).", "UppASD, classical Heisenberg Monte Carlo temperature scan with the model's ground state and spin waves (4 spins and 4,048 couplings per cell, supercells of some thousands of spins): 6.2 min on 4 vCPUs (AMD EPYC).", "Together these used 4.0 vCPU-hours."]}}